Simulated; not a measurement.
{"formula": "Rb3PuO4(OH)2·3H2O", "space_group": "C2/c", "property": "magnetic ground state among collinear orders", "method": {"name": "r²SCAN+U (U = 1 eV on Pu)", "program": "dft", "known_error": "Our tests don't give its error for the magnetic order of a compound of Np or Pu, and it can choose the wrong order, or give one to a crystal that really has none."}, "notes": ["The moments are spins alone, and a site's is that within a sphere whose radius is about 0.4 of its atom's shortest bond.", "A label such as O4 counts that element's sites, in the structure's order.", "The values with spin–orbit coupling rest on a further run, with no atom moved and the spins started along c. All the others leave it out. A small change in an actinide's spin doesn't show that the coupling matters little.", "The moments on plutonium are the spins alone, without the orbital moment, which opposes the spin and is usually as large or larger. The real moments on plutonium, and their order, may be quite different, or they may vanish.", "With spin–orbit coupling a gap in r²SCAN+U is usually too narrow, so it needn't be nearer the real one than the gap without."], "caution": "Some of these results are doubtful; see the notes after them.", "structure": {"cell": {"a": 12.183, "b": 10.954, "c": 7.789, "beta": 91.64}, "sites": [["Rb", "4e", 0, 0.0627, 0.25], ["Rb", "8f", 0.1989, 0.4084, 0.4561], ["Pu", "4c", 0.25, 0.25, 0], ["O", "4e", 0, 0.5142, 0.25], ["O", "8f", 0.074, 0.3441, 0.9967], ["O", "8f", 0.0768, 0.1753, 0.5734], ["O", "8f", 0.1883, 0.1167, 0.8791], ["O", "8f", 0.2219, 0.1754, 0.2078], ["H", "8f", 0.018, 0.2378, 0.557], ["H", "8f", 0.0299, 0.4295, 0.8422], ["H", "8f", 0.056, 0.3888, 0.0996], ["H", "8f", 0.1029, 0.1775, 0.6929]], "relaxed_in": "r²SCAN+U (U = 1 eV on Pu)", "starting_structure": "a calculated one from the Open Quantum Materials Database"}, "values": {"magnetic_order": "ferromagnetic", "kind_of_order_is_decided_in_this_method": false, "net_moment_μB_per_formula_unit": 1.0, "magnetisation_T": 0.045, "site_moments_μB": {"Pu": 0.96, "O4": -0.05, "O5": -0.05}, "with_spin_orbit": {"sizes_of_spin_moments_μB": {"Pu": 0.92}, "net_spin_moment_μB_per_formula_unit": 0.97}, "without_it_on_the_same_k_points": {"sizes_of_spin_moments_μB": {"Pu": 0.96}, "net_spin_moment_μB_per_formula_unit": 1.0}, "list_of_orders": [{"order": "spins opposed in all of the Pu–Pu pairs at 6.72 Å and all at 7.14 Å", "energy_meV_per_magnetic_atom": -0.1}, {"order": "spins opposed in all of the Pu–Pu pairs at 6.72 Å and none at 7.14 Å", "energy_meV_per_magnetic_atom": -0.1}, {"order": "spins opposed in half of the Pu–Pu pairs at 6.72 Å and none at 7.14 Å", "energy_meV_per_magnetic_atom": -0.1}, {"order": "spins opposed in half of the Pu–Pu pairs at 6.72 Å and all at 7.14 Å", "energy_meV_per_magnetic_atom": -0.1}, {"order": "parallel spins", "energy_meV_per_magnetic_atom": 0}]}, "ground_state": {"method": "r²SCAN+U", "program": "dft", "energy_above_hull_meV_per_atom": 0}, "notes_on_the_results": {"notes": ["By their coarse meshes of k-points, the list's energies can be several meV off.", "The lowest orders that were compared lie within 1 meV per magnetic atom of each other, so in this method the crystal would order only below about 10 K, if at all, unless other pairs of spins couple more strongly.", "The magnetic order is undecided, since the lowest states are too close to rank with confidence. One of them has opposed spins and no net moment, and the values are for another.", "No state is clearly lower than this one, of those found from eight collinear starts. The list's distances and energies, per Pu, are from rougher runs with fewer k-points, on the structure relaxed from parallel spins. With the full k-points, and relaxed only where that promised a gain, the best other state lies 0.1 meV per Pu lower. That is so slight that parallel spins are shown by convention. In the rougher runs, an opposed order at −0.1 meV per Pu has a gap in r²SCAN+U that is 0.05 eV wider than parallel spins'. The list leaves out further states, from 0.0 up.", "The electrons with a U may settle in several states, and this is the lowest that a search found in this cell."]}}